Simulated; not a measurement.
{"formula": "InP3O9", "space_group": "Cc", "property": "relaxed structure and formation energy", "method": {"name": "r²SCAN", "program": "dft", "known_error": "On oxides and halides in our tests, it missed measured formation enthalpies by 0.07 eV per atom and volumes by 1% on average. Its competing phases and elements may have used any of our builds. Put on one zero, their energies agreed within 0.13 meV per atom in nine of ten, but about one magnetic run in fifty ended in another state."}, "notes": ["A learned potential took the relaxation's first steps, and DFT finished it. No distortion of lower symmetry was looked for, except any that an order of spins or orbitals brings, so the crystal may be unstable against one.", "The hull is built from a list of measured and predicted phases of these elements, in the same method. Most of those were relaxed by a learned potential and then loosely by DFT, which in a few left the potential's cell as it was.", "A label such as In1 counts that element's sites, in the structure's order.", "The relaxed crystal is itself among the listed phases, one from the Materials Project.", "The gap in r²SCAN is typically 20 to 30% too narrow, by our tests."], "structure": {"cell": {"a": 13.593, "b": 19.693, "c": 9.702, "beta": 127.11}, "sites": [["In", "4a", 0, 0.0778, 0], ["In", "4a", 0.0021, 0.4098, 0.0008], ["In", "4a", 0.4817, 0.257, 0.9643], ["P", "4a", 0.1365, 0.1942, 0.3074], ["P", "4a", 0.1373, 0.1367, 0.8175], ["P", "4a", 0.1469, 0.4724, 0.8344], ["P", "4a", 0.2246, 0.3595, 0.7051], ["P", "4a", 0.2523, 0.3091, 0.2565], ["P", "4a", 0.2648, 0.0254, 0.7778], ["P", "4a", 0.3433, 0.1378, 0.6526], ["P", "4a", 0.3475, 0.1992, 0.1485], ["P", "4a", 0.3547, 0.4695, 0.6695], ["O", "4a", 0.0282, 0.2155, 0.2989], ["O", "4a", 0.0413, 0.107, 0.8282], ["O", "4a", 0.0508, 0.4641, 0.8615], ["O", "4a", 0.0944, 0.167, 0.6495], ["O", "4a", 0.1088, 0.1622, 0.1481], ["O", "4a", 0.1313, 0.471, 0.2215], ["O", "4a", 0.132, 0.329, 0.0912], ["O", "4a", 0.1328, 0.3116, 0.5696], ["O", "4a", 0.147, 0.0044, 0.1285], ["O", "4a", 0.1567, 0.4023, 0.7638], ["O", "4a", 0.2159, 0.1919, 0.9655], ["O", "4a", 0.217, 0.143, 0.4634], ["O", "4a", 0.2303, 0.2555, 0.36], ["O", "4a", 0.2409, 0.0817, 0.8727], ["O", "4a", 0.2528, 0.4122, 0.6074], ["O", "4a", 0.2797, 0.4766, 0.0174], ["O", "4a", 0.3281, 0.065, 0.7071], ["O", "4a", 0.3307, 0.2695, 0.2106], ["O", "4a", 0.3344, 0.3625, 0.3815], ["O", "4a", 0.3417, 0.3329, 0.8631], ["O", "4a", 0.3471, 0.1905, 0.7659], ["O", "4a", 0.3599, 0.0193, 0.4206], ["O", "4a", 0.367, 0.1439, 0.2671], ["O", "4a", 0.3852, 0.4991, 0.8325], ["O", "4a", 0.4458, 0.2096, 0.1265], ["O", "4a", 0.4491, 0.1362, 0.6447], ["O", "4a", 0.4613, 0.4444, 0.6776]], "relaxed_in": "r²SCAN", "before_relaxation": {"source": "a calculated one from the Materials Project", "space_group": "Cc", "cell": {"a": 13.581, "b": 19.686, "c": 9.684, "beta": 127.08}, "sites": [["In", "4a", 0, 0.078, 0], ["In", "4a", 0.0022, 0.4101, 0.001], ["In", "4a", 0.4827, 0.2568, 0.9657], ["P", "4a", 0.1371, 0.1946, 0.3079], ["P", "4a", 0.1378, 0.1366, 0.8179], ["P", "4a", 0.1473, 0.4722, 0.8346], ["P", "4a", 0.2258, 0.3592, 0.7071], ["P", "4a", 0.2523, 0.3093, 0.256], ["P", "4a", 0.2644, 0.0252, 0.7772], ["P", "4a", 0.3437, 0.1376, 0.6534], ["P", "4a", 0.348, 0.1992, 0.1495], ["P", "4a", 0.3549, 0.4692, 0.6703], ["O", "4a", 0.0291, 0.2157, 0.2999], ["O", "4a", 0.0414, 0.1074, 0.8281], ["O", "4a", 0.0507, 0.4638, 0.8604], ["O", "4a", 0.0956, 0.1672, 0.6506], ["O", "4a", 0.1093, 0.1623, 0.1489], ["O", "4a", 0.1314, 0.4719, 0.2205], ["O", "4a", 0.1324, 0.3295, 0.0912], ["O", "4a", 0.1339, 0.3116, 0.5718], ["O", "4a", 0.147, 0.0049, 0.1287], ["O", "4a", 0.1594, 0.4021, 0.7672], ["O", "4a", 0.2173, 0.191, 0.9666], ["O", "4a", 0.2184, 0.1441, 0.4645], ["O", "4a", 0.2298, 0.2559, 0.3588], ["O", "4a", 0.24, 0.0811, 0.8716], ["O", "4a", 0.2539, 0.4118, 0.6095], ["O", "4a", 0.2791, 0.4774, 0.0177], ["O", "4a", 0.326, 0.0651, 0.705], ["O", "4a", 0.3294, 0.2694, 0.2091], ["O", "4a", 0.3346, 0.3624, 0.381], ["O", "4a", 0.3427, 0.3325, 0.8643], ["O", "4a", 0.3485, 0.1898, 0.7681], ["O", "4a", 0.3598, 0.0191, 0.4198], ["O", "4a", 0.3673, 0.1444, 0.2688], ["O", "4a", 0.3853, 0.499, 0.8328], ["O", "4a", 0.4466, 0.2096, 0.1285], ["O", "4a", 0.4497, 0.1354, 0.6463], ["O", "4a", 0.4612, 0.4443, 0.6779]]}}, "values": {"formation_energy_eV_per_atom": -2.269, "energy_above_hull_meV_per_atom": 0, "cohesive_energy_eV_per_atom": 5.2, "band_gap_eV": 5.45, "gap_is_direct": true, "least_direct_gap_eV": 5.45, "density_g_per_cm3": 3.38, "volume_Å3_per_atom": 13.28, "magnetic_order": "none", "dimensions_of_bonding": 3, "is_polar": true, "nearest_neighbours_Å": {"P–O": 1.48, "In–O": 2.1}, "neighbours": {"In1, In2 and In3": "6 O at 2.10 to 2.16 Å [InO₆ octahedron, angles 82 to 98°]", "P1, P2, P3, P4, P5, P6, P7, P8 and P9": "4 O at 1.48 to 1.60 Å", "O1, O2, O3, O4, O5, O6, O7, O8, O9, O19, O20, O21, O22, O23, O24, O25, O26 and O27": "1 P at 1.48 to 1.50 Å and 1 In at 2.10 to 2.16 Å (P–O–In 132 to 155°)", "O10, O11, O12, O13, O14, O15, O16, O17 and O18": "2 P at 1.58 to 1.60 Å (134 to 147° apart)"}, "lowest_mixture_of_other_formulas": [{"formula": "In4(P2O7)3", "space_group": "P2_1/c", "share_of_atoms": 0.596, "formation_energy_eV_per_atom": -2.249, "structure_is_from": "the Materials Project"}, {"formula": "P2O5", "space_group": "Pnma", "share_of_atoms": 0.404, "formation_energy_eV_per_atom": -2.118, "structure_is_from": "the Materials Project"}], "energy_above_that_mixture_meV_per_atom": -73}, "measured": ["Measured on In(PO3)3 (phase not stated): band gap 5.6 eV.", "Measured on In(PO3)3 (monoclinic, Cc): density 3.41 g/cm³ (experimental density).", "Measured on In(PO3)3 (monoclinic, Cc): density 3.44 g/cm³ (calculated from lattice parameters)."], "notes_on_the_results": {"notes": ["Through its 6 O, each In shares corners with 6 P. Through its 4 O, each P shares corners with 2 In and 2 P (P–O–P 134 to 147°).", "The formation energy is relative to tetragonal In, black P (measured enthalpies usually start from red P or else from white P, which lies higher) and O₂ molecules.", "Another structure of this formula, one from the Materials Project in space group Cc too, lies 4 meV per atom above the crystal, which counts as a tie, and has nearly the same volume.", "No moments survive from a start with parallel spins.", "The band gap is direct, at Γ."]}, "run_times": {"relaxation_and_ground_state": ["The learned potential PET-MAD, first guess at the structure, which DFT may not use (78 atoms): 40 s on 4 vCPUs (AMD EPYC).", "r²SCAN single point, 2 runs (78 atoms): 35 s (12 k-points, spin-polarised) and 53 s (40 k-points) on 16 vCPUs (AMD EPYC).", "r²SCAN relaxation (78 atoms, 12 k-points, 5 steps): 22 s on 16 vCPUs (AMD EPYC).", "r²SCAN single point with band energies, 2 runs (78 atoms, 12 k-points): 23 s (bands at 5 k-points) and 81 s (bands at 48 k-points) on 16 vCPUs (AMD EPYC).", "Together these used 60 vCPU-minutes."]}}